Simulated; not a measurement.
{"formula": "LaY", "space_group": "R3m", "property": "orbital make-up of the electronic states", "method": {"name": "r²SCAN, with Löwdin's projections of the states", "program": "our DFT code", "known_error": "In our tests on 61 crystals, our DFT code and VASP agreed within 0.05 eV on a centre and 1 point on a share nine times in ten, but another choice of orbitals often changes a share by 10 to 60% of itself, and typically moves a centre by 0.1 eV, or by 0.3 for an early metal's d and 0.7 for a metal's p."}, "notes": ["Our DFT code projects the states on free atoms' orbitals, made orthogonal by Löwdin's method, and our own script averages over energy, so counts and shares are approximate.", "The remaining notes are on the crystal's structure and ground state.", "r²SCAN can give a metal moments that are too large, or that the real one lacks, and can choose the wrong order."], "caution": "Some of these results are doubtful; see the notes after them.", "structure": {"cell": {"a": 3.721, "c": 53.645}, "sites": [["La", "3a", 0, 0, 0], ["La", "3a", 0, 0, 0.111], ["La", "3a", 0, 0, 0.5026], ["Y", "3a", 0, 0, 0.3883], ["Y", "3a", 0, 0, 0.6115], ["Y", "3a", 0, 0, 0.891]], "relaxed_in": "r²SCAN", "starting_structure": "a calculated one from the Materials Project"}, "values": {"filled_shells": null, "shares_at_the_fermi_level_percent": null}, "ground_state": {"method": "r²SCAN", "program": "our DFT code", "energy_above_hull_meV_per_atom": 2, "magnetic_order": "ferrimagnetic"}, "notes_on_the_results": {"notes": ["A run for this analysis departs from the ground state's: a moment differs by 0.52 μB. So one of the two isn't converged, or they are in different states. For that reason its figures, which follow, don't count as the crystal's values. Filled states per atom, of the shells that this analysis covers, with their centre, and in brackets their mean energies around the 10% and the 90% mark: La 5d, 2.4 electrons at −0.97 eV (−1.82 to −0.26); La 4f, 0.1 electrons at −0.61 eV (−1.37 to −0.12); Y 4d, 1.9 electrons at −0.89 eV (−1.87 to −0.21). Energies are from the Fermi level, and states are counted down to −12 eV, or −17 for La 5d and Y 4d. A shell may have gaps between its marks, and a little weight in a distant band can pull either one far out. The d shells of La and Y are wide enough to take in part of their neighbours' states, so their counts can be too high. The f shell of La is empty in the free atom, so what is counted in it is mixed in from other states, and depends much on the projection.", "A run for this analysis departs from the ground state's: a moment differs by 0.52 μB. So one of the two isn't converged, or they are in different states. For that reason its figures, which follow, don't count as the crystal's values. States at the Fermi level, per eV and per atom of each element: La 5d 0.724, La 4f 0.094 and Y 4d 0.803. So the states there are 40% La 5d, 5% La 4f, 44% Y 4d and 10% in other orbitals. The d shells of La and Y are wide enough to take in part of their neighbours' states, so their shares can be too high. The f shell of La is empty in the free atom, so its share depends much on the projection. All the states, of both spins, per eV and atom: 0.905 at the Fermi level. Below it they average 1.059 over 0.3 eV and 1.390 over 1.5 eV, and above it 1.179 and 1.555. Within 1.5 eV of the Fermi level, and averaged over about 0.1 eV, that density is highest (2.00) at the upper end of that range. It is lowest (0.90) at the Fermi level."]}, "run_times": {"this_property": ["Our DFT code, r²SCAN single point with density of states, 3 runs (6 atoms, 20×20×20 k-mesh for the density of states, spin-polarised): from 12 min (11×11×11 k-mesh) to 21 min (17×17×17 k-mesh) on 16 vCPUs (Intel Xeon), summing to 47 min.", "Our DFT code, r²SCAN single point with density of states (6 atoms, 17×17×17 k-mesh, 20×20×20 k-mesh for the density of states, spin-polarised): 20 min on 32 vCPUs (Intel Xeon).", "Together these used 23 vCPU-hours."]}}